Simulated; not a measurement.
{"material": "amorphous Zr₄₈Al₃₂Hf₂₀ oxide", "nominal_atomic_percent": {"Al": 11.27, "Hf": 7.04, "O": 64.79, "Zr": 16.9}, "how_its_cells_were_made": "The learned potential PET-MAD-S 1.6 cooled 6 melts of about 100 atoms (starting temperature 3300 to 4100 K) at 74 to 91 K/ps, with its pressure corrected to DFT's, to 45% of their starting temperature, and then to 300 K in a few ps. VASP, in r²SCAN+rVV10 without spin, then relaxed each glass's atoms and volume at 0 K. Springs kept the hot anions from pairing. So fast a quench leaves more disorder than a real glass has, and the composition may really crystallise or unmix.", "cell": "Number 1 of 6. One cell's values scatter about the glass's.", "atoms_in_the_cell": {"Al": 12, "Hf": 7, "O": 66, "Zr": 17}, "structure": {"method": "A learned potential's quench, last relaxed in r²SCAN+rVV10 by our DFT code.", "cubic_cell_side_angstrom": 10.601, "positions_angstrom": {"Al": [[5.34, 0.71, 4.36], [6.8, 4.36, 8.88], [0.49, 2.72, 10.06], [8.63, 3.81, 0.53], [3.12, 9.89, 1.43], [0.96, 3.94, 5.2], [9.13, 0.46, 4.22], [7.06, 6.71, 0.31], [2.37, 8.27, 9.04], [10.32, 3.14, 2.63], [9.52, 6.48, 7.03], [10.05, 1.92, 7.19]], "Hf": [[10.09, 6.33, 10.1], [10.0, 9.31, 7.47], [5.06, 5.09, 5.55], [4.81, 7.21, 2.94], [1.73, 7.43, 1.68], [4.32, 8.46, 6.49], [2.15, 0.68, 8.76]], "O": [[8.09, 5.39, 7.74], [3.47, 8.64, 2.59], [6.2, 6.61, 4.37], [9.25, 2.26, 3.84], [8.01, 7.61, 6.41], [1.3, 7.41, 10.24], [3.32, 6.22, 1.75], [5.64, 9.6, 5.17], [6.86, 4.07, 4.71], [6.31, 8.68, 2.65], [8.4, 10.32, 8.14], [1.22, 2.18, 2.32], [3.5, 9.1, 10.46], [5.26, 3.5, 9.65], [2.96, 1.34, 7.05], [9.64, 2.3, 1.02], [8.21, 5.43, 10.54], [1.07, 9.5, 8.64], [1.25, 1.14, 10.52], [6.47, 0.31, 0.32], [6.08, 5.92, 9.47], [3.88, 3.52, 1.32], [0.02, 7.79, 6.35], [5.42, 1.5, 6.03], [3.11, 5.64, 9.58], [6.3, 1.05, 8.44], [6.45, 8.34, 10.06], [2.67, 7.26, 7.53], [1.68, 5.32, 5.96], [6.03, 9.18, 7.62], [5.84, 6.21, 1.46], [2.58, 9.2, 5.61], [8.88, 10.4, 2.6], [9.35, 5.55, 5.4], [8.34, 1.96, 6.71], [10.43, 4.3, 10.47], [3.57, 0.74, 4.12], [10.04, 1.83, 8.9], [0.52, 4.4, 3.59], [3.6, 9.53, 8.12], [1.37, 9.5, 1.54], [5.4, 6.76, 6.96], [8.86, 4.33, 2.38], [6.28, 3.86, 7.2], [9.17, 7.64, 8.6], [5.41, 1.98, 3.0], [3.69, 0.89, 1.52], [1.0, 7.16, 3.62], [1.96, 2.56, 4.85], [6.96, 3.03, 1.24], [8.71, 9.94, 5.58], [9.21, 10.42, 0.15], [10.37, 3.4, 6.39], [0.35, 0.21, 4.0], [8.52, 7.69, 0.72], [8.83, 7.75, 3.45], [4.03, 1.16, 9.5], [3.82, 6.93, 4.92], [0.19, 5.73, 8.19], [4.09, 4.2, 4.1], [0.05, 6.33, 1.49], [7.93, 3.14, 9.52], [3.8, 4.18, 7.01], [1.79, 3.03, 8.81], [7.21, 0.92, 4.33], [0.39, 0.51, 6.8]], "Zr": [[1.9, 0.53, 5.26], [7.75, 9.39, 1.28], [2.1, 4.96, 8.02], [7.37, 8.24, 4.58], [0.11, 0.46, 1.62], [7.05, 0.32, 6.56], [3.2, 2.59, 3.13], [6.95, 7.35, 8.11], [4.64, 2.41, 7.7], [8.19, 1.12, 9.59], [5.22, 9.92, 9.4], [9.79, 6.03, 3.3], [8.22, 4.0, 6.22], [1.78, 7.27, 5.45], [7.3, 2.8, 3.22], [4.42, 5.16, 0.27], [5.14, 2.04, 0.67]]}}, "density": {"method": "The volume that VASP's r²SCAN+rVV10 gave after the learned potential's quench.", "known_error": "It was 4% from the measured density (root mean square) in 45 oxide glasses and dense films.", "g_per_cm3": 5.83}, "thermal_conductivity": {"method": "Calculated by the harmonic theory of Allen and Feldman, in r²SCAN+rVV10 without spin, by our plane-wave PAW DFT code. That relaxed the cell's atoms again at its volume, to 0.003 eV/Å, and found its force constants by perturbation theory, at 500 eV and Γ. They were interpolated to 4×4×4 wavevectors, with the long-ranged forces of the Born charges. A mode's diffusivity sums its couplings to the others by the heat flux, and we gave that sum's delta function a Gaussian's standard deviation of 1.2 meV, which is four spacings of the lower half of the modes. The modes have Bose–Einstein statistics, and the structure is frozen at every temperature. Anharmonicity, the long free paths of sound waves, any electrons' heat and a film's interfaces are left out.", "known_error": "It usually reads low, and it failed its check on films. For about 55 bulk oxide glasses at room temperature, it gave a median 0.8 of the measured value, and 0.65 to 1.1 for eight in ten. About a quarter of those were measured as diffusivities, which we multiplied by our own heat capacities. For 19 oxide and nitride films the median was 0.8 too, but that range was 0.5 to 1.6, and it predicted the changes between one laboratory's films no better than assuming none. In–Zn and In–Ga–Zn oxides read 0.45 to 0.75, and no oxide of Hf or Zr could be checked. Other temperatures are nearly unchecked, and the cold values can be much lower still, as Si₃N₄'s was at 100 K.", "at_300_k_w_per_m_k": 1.04, "along_x_y_and_z_at_300_k_w_per_m_k": [1.04, 1.03, 1.04], "by_temperature_w_per_m_k": {"100 K": 0.456, "150 K": 0.671, "200 K": 0.834, "250 K": 0.951, "300 K": 1.04, "400 K": 1.14, "500 K": 1.2, "600 K": 1.24}}, "dielectric_response": {"method": "Perturbation theory in r²SCAN+rVV10 by our DFT code, on a shifted 2×2×2 mesh, with the ions' part from the harmonic modes at Γ. One soft mode can dominate that part in a cell.", "known_error": "These weren't themselves checked against measurements. In 356 oxide cells both constants were a median 2% above those of a method in VASP, whose static constant erred by about 25% against measured oxides. That one was 1.6 to 1.8 times too high for five of nine films with much La or Zr, and only 0.4 to 0.6 of the four highest measured constants, those of Nb₂O₅, SrTa₂O₆, LaLuO₃ and a bismuth borate.", "electronic_dielectric_constant": 4.18, "static_dielectric_constant": 20.6, "mean_born_charges_e": {"Al": 3.0, "Hf": 5.04, "O": -2.39, "Zr": 5.08}}, "run_times": ["r²SCAN+rVV10 relaxation, perturbation theory with a field and Allen–Feldman sums in our DFT code (102 atoms): 586 s on 16 vCPUs (AMD EPYC)."]}